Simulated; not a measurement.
{"formula": "Rb3Na4Au4", "space_group": "Immm", "property": "orbital make-up of the electronic states", "method": {"name": "r²SCAN, with Löwdin's projections of the states", "program": "our DFT code", "known_error": "In our tests on 61 crystals, our DFT code and VASP agreed within 0.05 eV on a centre and 1 point on a share nine times in ten, but another choice of orbitals often changes a share by 10 to 60% of itself, and typically moves a centre by 0.1 eV, or by 0.3 for an early metal's d and 0.7 for a metal's p."}, "notes": ["Our DFT code projects the states on free atoms' orbitals, made orthogonal by Löwdin's method, and our own script averages over energy, so counts and shares are approximate.", "A shell's centre is the mean energy of the middle 80% of its filled states, over all its element's atoms, and its marks are the means around their 10% and 90% points. Its count includes its share of the bonds, so a formally empty shell has one too.", "Energies are from the Fermi level, and states are counted down to −12 eV, or −17 for Rb 4p. A shell may have gaps between its marks, so its centre is a mean and needn't be a level. Weight in a distant band can pull a mark far out, and the centre too.", "Densities of states are of both spins, and are converged to about 5%, except beside narrow peaks and in dips. Those at the Fermi level are averaged over about 0.1 eV, so beside a steep edge they take in its tail.", "The empty d shell of Rb isn't projected on, though those of Ca, Sr and Ba are. So the other atoms' figures take in part of that weight, and can read up to about a fifth higher than they would beside one of those three.", "These states are calculated without spin–orbit coupling, which would split Au 5d and Rb 4p."], "caution": "Some of these results are doubtful; see the notes after them.", "structure": {"cell": {"a": 4.976, "b": 8.398, "c": 16.522}, "sites": [["Rb", "2a", 0, 0, 0], ["Rb", "4j", 0.5, 0, 0.3813], ["Na", "8l", 0, 0.3007, 0.3254], ["Au", "4h", 0, 0.1732, 0.5], ["Au", "4i", 0, 0, 0.2169]], "relaxed_in": "r²SCAN", "starting_structure": "a calculated one from the Alexandria database"}, "values": {"filled_shells": {"Rb 4p": {"electrons_per_atom": 6.0, "centre_eV": -12.66, "lower_mark_eV": -12.8, "upper_mark_eV": -12.5}, "Au 5d": {"electrons_per_atom": 9.9, "centre_eV": -4.03, "lower_mark_eV": -4.4, "upper_mark_eV": -3.6}}, "states_at_the_fermi_level_per_eV_per_atom": 0.35, "mean_states_per_eV_per_atom_in_ranges_from_the_fermi_level": {"−1.5 to 0 eV": 0.18, "−0.3 to 0 eV": 0.4, "0 to 0.3 eV": 0.3, "0 to 1.5 eV": 0.4}, "shares_at_the_fermi_level_percent": {"Au 5d": 1, "the rest": 99}, "states_at_the_fermi_level_per_eV_per_atom_of_its_element": {"Au 5d": 0.013}}, "ground_state": {"method": "r²SCAN", "program": "our DFT code", "energy_above_hull_meV_per_atom": 28, "magnetic_order": "none"}, "notes_on_the_results": {"notes": ["Within 1.5 eV of the Fermi level the density of states, per eV and atom and averaged over about 0.1 eV, is highest (0.52) at +1.20 eV. Unaveraged, it is under 0.002, as in a gap or a very light band, from about −1.92 to −0.92 eV.", "The rest of the states lies in shells that aren't named, such as most elements' outer s, or in no orbital, as between the atoms. At the Fermi level it is so large that the named shells are a poor description. Most metals' empty p shells aren't projected on, so their neighbours' counts and shares take in part of that weight."]}, "run_times": {"this_property": ["Our DFT code, r²SCAN single point with density of states (11 atoms, 8×8×8 k-mesh, 14×14×14 k-mesh for the density of states): 2.6 min on 16 vCPUs (Intel Xeon)."]}}